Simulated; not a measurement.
{"formula": "Rb2NaNpCl6", "space_group": "P2_1/c", "property": "magnetic ordering temperature, exchange couplings and magnons", "method": {"name": "r²SCAN+U (U = 1 eV on Np) fit to collinear orders' energies, with a classical Monte Carlo", "program": "The DFT code and UppASD 6.0.2", "known_error": "Our tests had too few crystals with such spins to give its error."}, "notes": ["These values belong to the calculated collinear order, which may well not be the real one, and another order would have others.", "The couplings are from the energies of collinear orders, with the relaxed crystal held. 13 runs were made, in cells of up to 40 atoms. The k-meshes have 9 to 18 points.", "The Curie–Weiss temperature is much rougher than an ordering temperature, and can have the wrong sign where couplings compete.", "With the same couplings, quantum spins S would have mean-field and Curie–Weiss temperatures (S + 1)/S times as large as these classical ones.", "With a U the couplings and magnons may still be too strong. Classical spins order too low, which can hide that in the temperature.", "The remaining notes are on the crystal's structure and ground state.", "The ground state's moments on neptunium are the spins alone, without the orbital moments that spin–orbit coupling brings. The real moments on neptunium, and their order, may be quite different, or they may vanish.", "With spin–orbit coupling a gap in r²SCAN+U is usually too narrow, so it needn't be nearer the real one than the gap without.", "r²SCAN+U can choose the wrong magnetic order, or give one to a crystal that really has none."], "caution": "Some of these results are doubtful; see the notes after them.", "values": {"curie_temperature_K": null}, "structure": {"cell": {"a": 7.449, "b": 7.8, "c": 13.014, "beta": 124.53}, "sites": [["Rb", "4e", 0.2324, 0.0614, 0.751], ["Na", "2a", 0, 0, 0], ["Np", "2d", 0.5, 0, 0.5], ["Cl", "4e", 0.1594, 0.2014, 0.4555], ["Cl", "4e", 0.2633, 0.7063, 0.4601], ["Cl", "4e", 0.3329, 0.0232, 0.2508]], "relaxed_in": "r²SCAN+U (U = 1 eV on Np)", "starting_structure": "a calculated one from the Alexandria database"}, "ground_state": {"method": "r²SCAN+U", "program": "dft", "energy_above_hull_meV_per_atom": 22, "magnetic_order": "ferromagnetic", "kind_of_order_is_decided_in_this_method": false}, "notes_on_the_results": {"notes": ["Because of the f moments of Np, none of the figures below is given as a value.", "They are fitted to E = −Σ J e·e over pairs of unit vectors, so a positive J favours parallel spins. There are 4 couplings, out to 7.8 Å, which take in those of longer bonds. The fit misses the energies by 0.00 meV per spin, where those energies span 0.08 meV per spin. The spins are Np 4.0 μB, by the orders' net moments. Spin–orbit coupling is left out, and the functional describes the f moments of Np badly, so what follows may be far from the truth.", "The chief couplings in meV, each with the first atom's number of such neighbours: Np–Np +0.01 (2 at 7.45 Å), +0.01 (4 at 7.59 Å), +0.01 (4 at 7.62 Å), +0.01 (2 at 7.80 Å).", "All of one atom's couplings add up to: Np +0.12 meV.", "In the model this order is stable against every small turn, so no spiral, canting or other order lies lower.", "In a classical Monte Carlo (UppASD) it orders at 0.36 K, against 0.46 K in mean field. The Curie–Weiss temperature is +0.46 K for these classical spins.", "Magnons, by UppASD's linear spin-wave theory without anisotropy: their band is 0.08 meV wide, and the stiffness D of ħω = Dq² is 0.57 meV Å², the geometric mean of three principal values that run from 0.45 to 0.66. That is an exchange stiffness A of 0.00 pJ/m.", "The remaining notes are on the crystal's structure and ground state.", "The magnetic order is undecided, since the lowest states are too close to rank with confidence. The spins lie 7.4 Å or more apart and hardly couple, so they would be paramagnetic at all but the lowest temperatures."]}, "run_times": {"this_property": ["r²SCAN+U single point, 12 runs (spin-polarised): from 34 s to 95 s (both of those: 40 atoms, 12 k-points) on 16 vCPUs, summing to 11 min.", "r²SCAN+U single point (20 atoms, 18 k-points, spin-polarised): 83 s on 4 vCPUs (Intel Xeon).", "UppASD, classical Heisenberg Monte Carlo temperature scan with the model's ground state and spin waves (2 spins and 12 couplings per cell, supercells of some thousands of spins): 19 s on 16 vCPUs (AMD EPYC).", "Together these used 3.2 vCPU-hours."]}}